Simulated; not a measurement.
{"formula": "Y2InSn", "space_group": "P2_1/m", "property": "relaxed structure and formation energy", "method": {"name": "r²SCAN", "program": "dft", "known_error": "On alloys and other crystals with few anions or none in our tests, it missed measured formation enthalpies by 0.05 eV per atom and volumes by 1.5% on average. Its competing phases and elements may have used any of our builds. Put on one zero, their energies agreed within 0.13 meV per atom in nine of ten, but about one magnetic run in fifty ended in another state."}, "notes": ["A learned potential took the relaxation's first steps, and DFT finished it. No distortion of lower symmetry was looked for, except any that an order of spins or orbitals brings, so the crystal may be unstable against one.", "The values with spin–orbit coupling rest on a further run, with no atom moved. All the others leave it out.", "The hull is built from a list of measured and predicted phases of these elements, in the same method. Most of those were relaxed by a learned potential and then loosely by DFT, which in a few left the potential's cell as it was.", "In our tests the cohesive energies of 22 transition metals missed by 0.4 eV per atom on average, and a compound carries its elements' errors in proportion.", "The states at the Fermi level are averaged over about 0.1 eV.", "A label such as Y1 counts that element's sites, in the structure's order.", "The formation energy is relative to hcp Y (ferromagnetic in r²SCAN, unlike the real metal; the moments lower that metal by about 40 meV per Y atom), tetragonal In and grey Sn.", "r²SCAN puts grey tin, the reference for Sn, about 0.1 eV per atom too far below white tin, the metal (against the real difference in Mehl et al., arXiv:2010.07168). So a metal's formation energy can be about 0.1 eV too high for each Sn atom, as our fit to measured intermetallics also finds, with a wide scatter. That changes its energy above the hull only where elemental Sn is a competing phase."], "structure": {"cell": {"a": 6.138, "b": 4.293, "c": 8.901, "beta": 107.9}, "sites": [["Y", "2e", 0.2005, 0.25, 0.4294], ["Y", "2e", 0.7059, 0.25, 0.9333], ["In", "2e", 0.6164, 0.25, 0.2953], ["Sn", "2e", 0.1219, 0.25, 0.7944]], "relaxed_in": "r²SCAN", "before_relaxation": {"source": "a calculated one from the Alexandria database", "space_group": "P2_1/m", "cell": {"a": 6.155, "b": 4.308, "c": 8.908, "beta": 108.04}, "sites": [["Y", "2e", 0.2, 0.25, 0.429], ["Y", "2e", 0.7069, 0.25, 0.9333], ["In", "2e", 0.6148, 0.25, 0.2959], ["Sn", "2e", 0.1214, 0.25, 0.7944]]}}, "values": {"formation_energy_eV_per_atom": -0.763, "energy_above_hull_meV_per_atom": 19, "cohesive_energy_eV_per_atom": 4.24, "band_gap_eV": 0.0, "states_at_fermi_level_per_eV_per_atom": 0.68, "unenhanced_sommerfeld_coefficient_mJ_per_K2_per_mol_of_atoms": 1.6, "density_g_per_cm3": 6.12, "volume_Å3_per_atom": 27.9, "magnetic_order": "none", "formation_energy_with_spin_orbit_eV_per_atom": -0.767, "band_gap_with_spin_orbit_eV": 0.0, "states_at_fermi_level_with_spin_orbit_per_eV_per_atom": 0.68, "dimensions_of_bonding": 3, "is_polar": false, "nearest_neighbours_Å": {"In–Sn": 2.93, "Y–In": 3.13, "Y–Sn": 3.16}, "neighbours": {"Y1": "4 In (1 at 3.13, 2 at 3.19 and 1 at 3.41 Å), 3 Sn (2 at 3.17 and 1 at 3.43 Å) and 2 Y at 3.76 Å", "Y2": "4 Sn (1 at 3.16, 2 at 3.17 and 1 at 3.41 Å), 3 In (2 at 3.19 and 1 at 3.43 Å) and 2 Y at 3.77 Å", "In": "2 Sn at 2.93 Å and 7 Y at 3.13 to 3.43 Å", "Sn": "2 In at 2.93 Å and 7 Y at 3.16 to 3.43 Å"}, "lowest_mixture_of_other_formulas": [{"formula": "Y5Sn4", "space_group": "Pnma", "share_of_atoms": 0.422, "formation_energy_eV_per_atom": -0.891, "structure_is_from": "the Materials Project"}, {"formula": "Y11In6Sn4", "space_group": "I4/mmm", "share_of_atoms": 0.328, "formation_energy_eV_per_atom": -0.764, "structure_is_by_analogy": true}, {"formula": "Y3In5", "space_group": "Pnma", "share_of_atoms": 0.25, "formation_energy_eV_per_atom": -0.621, "structure_is_from": "the Materials Project"}], "energy_above_that_mixture_meV_per_atom": 19}, "notes_on_the_results": {"notes": ["Another structure of this formula, one from OQMD in space group Amm2, lies 1 meV per atom below the crystal, which counts as a tie, and has nearly the same volume.", "No lower state came from starting with parallel or opposed spins. The first, coarse run had moments, which died in the relaxation."]}, "run_times": {"relaxation_and_ground_state": ["The learned potential PET-MAD, first guess at the structure, which DFT may not use (8 atoms): 12 s on 4 vCPUs (AMD EPYC).", "r²SCAN single point, 9 runs (8 atoms): from 9 s (150 k-points, light settings) to 43 s (150 k-points, spin-polarised, light settings) on 4 vCPUs (AMD EPYC), summing to 3.8 min.", "r²SCAN single point, 3 runs: from 9 s (8 atoms, 384 k-points) to 21 s (16 atoms, 72 k-points, spin-polarised, light settings) on 16 vCPUs (AMD EPYC), summing to 47 s.", "r²SCAN relaxation, 2 runs (8 atoms, 180 k-points, spin-polarised, 6 steps): 30 to 32 s each on 16 vCPUs (AMD EPYC).", "r²SCAN single point with band energies (8 atoms, 240 k-points, bands at 306 k-points): 13 s on 16 vCPUs (AMD EPYC).", "r²SCAN single point with density of states (8 atoms, 96 k-points, 768-point k-mesh for the density of states): 9 s on 16 vCPUs (AMD EPYC).", "r²SCAN+SOC single point with density of states (8 atoms, 96 k-points, 768-point k-mesh for the density of states): 34 s on 16 vCPUs (AMD EPYC).", "Together these used 60 vCPU-minutes."]}}